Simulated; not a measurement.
{"formula": "AgVF5", "space_group": "C2/c", "property": "refractive index and optical absorption", "method": {"name": "r²SCAN+U by independent particles, moved to HSE06's gap, without excitons, local fields, phonons or spin–orbit coupling", "program": "dft", "known_error": "We have no test on magnets, and in our tests on 54 other crystals with direct gaps over 1.2 eV, it missed the refractive index measured below the gap by 3% on average."}, "notes": ["The onsets share the error of HSE06's gap. In our tests on 44 magnetic insulators of 3d metals, HSE06 missed the measured gap, mostly an edge of absorption, by 0.7 eV on average, and was usually too wide.", "Coordinates of k are in the reciprocal axes of the conventional cell.", "The remaining notes are on the crystal's structure and ground state.", "In our tests on five chlorides and bromides, the gap in r²SCAN with a U was up to 1.5 eV too narrow. We have tested no fluoride, whose gap may be several eV too narrow.", "r²SCAN+U can choose the wrong magnetic order, or give one to a crystal that really has none.", "A U can give moments to a compound with one d electron that really has none, as it does the metal SrVO₃, and VO₂, whose ions really pair."], "caution": "Some of these results are doubtful; see the notes after them.", "values": {"refractive_index_at_long_wavelengths": 1.71, "electronic_permittivity": 2.92, "refractive_index_at_589_nm": 1.78, "refractive_index_at_589_nm_by_polarisation": {"at 3° from c": 1.61, "along b": 1.76, "nearly perpendicular to the bc plane": 1.96}, "birefringence_at_long_wavelengths": 0.271, "birefringence_at_589_nm": 0.349, "abbe_number": null, "onset_of_direct_absorption_at_1_per_μm_eV": 2.84, "onset_above_band_gap_eV": 0.32, "onset_of_direct_absorption_at_10_per_μm_eV": 3.14, "direct_absorption_at_589_nm_per_μm": 0, "efficiency_of_an_ideal_solar_cell_0.5_μm_thick_by_direct_absorption_percent": 7.9}, "structure": {"cell": {"a": 8.879, "b": 6.523, "c": 7.658, "beta": 112.25}, "sites": [["Ag", "4e", 0, 0.4799, 0.25], ["V", "4a", 0, 0, 0], ["F", "4e", 0, 0.0391, 0.25], ["F", "8f", 0.0529, 0.2764, 0.0018], ["F", "8f", 0.2089, 0.0678, 0.5999]], "relaxed_in": "r²SCAN+U (U = 1 eV on V)", "starting_structure": "a calculated one from the Alexandria database"}, "ground_state": {"method": "r²SCAN+U", "program": "dft", "energy_above_hull_meV_per_atom": 0, "magnetic_order": "antiferromagnetic", "kind_of_order_is_decided_in_this_method": false}, "notes_on_the_results": {"notes": ["Every transition is moved up by 1.56 eV, which makes the least direct gap 2.54 eV, as in HSE06. That is also its band gap, to within 0.02 eV.", "The transition across r²SCAN+U's least direct gap, at a point near k = (0.44, 0.05, 0), is forbidden or nearly so: its Kane energy 2|p|²/m is under 0.01 eV. No transition at that point up to 3.0 eV higher has a mean Kane energy of 1 eV.", "Direct absorption that is under 1 per μm, but can still matter in a thick piece, begins at the least direct gap of 2.54 eV.", "Some polarisation reaches 1 per μm at 2.58 eV, and at 2.88 eV all of them do, a spread of 0.30 eV. The first polarisation lies along c and the last along b, 90° apart. In between, the strongest absorption falls back to 0.40 per μm, at 2.79 eV.", "Up to 10 eV, the mean ε₂, smoothed by 0.1 eV, has 5 peaks, of which the lowest in energy and the most prominent are 1.7 at 3.2 eV, 1.0 at 3.9 eV, 3.2 at 6.5 eV and 1.3 at 8.4 eV.", "The mean index rises by 0.1028 from 656 to 486 nm, for an Abbe number of 7.6, which doesn't count, since the crystal absorbs at or near those wavelengths.", "Sunlight (AM1.5G) offers 5.9 mA/cm² above the band gap of 2.53 eV, of which a film 500 nm thick on a mirror, with no reflection at its front, absorbs 3.9. With only the radiative loss of a perfect absorber with that gap, a film's efficiency would be 7.9%. That is as uncertain as the absorption near the edge.", "The shift exceeds the gap that it corrects, so the strength of the absorption near the edge is uncertain. Where that absorption is strong, the index is uncertain too, even at long wavelengths. In a magnet one shift for all transitions is crude, and those within an ion's own shell, which colour many such crystals, are missing.", "The remaining notes are on the crystal's structure and ground state.", "The magnetic order is undecided, since the lowest states are too close to rank with confidence.", "The gap depends on the order: in r²SCAN+U and on the same k-points, another state, with a net moment of 1.0 μB per formula unit, has a gap that is 0.19 eV narrower."]}, "run_times": {"this_property": ["HSE06 single point with band energies (14 atoms, 45 k-points, bands at 7 k-points, spin-polarised): 62 s on 16 vCPUs (Intel Xeon).", "r²SCAN+U single point with independent-particle optics (14 atoms, 196 k-points, 121 bands, k·p interpolation between the k-points, spin-polarised): 3.2 min on 16 vCPUs (Intel Xeon).", "r²SCAN+U single point with independent-particle optics (14 atoms, 196 k-points, 1 k-point for the optics, 29 empty bands, spin-polarised): 39 s on 16 vCPUs (AMD EPYC).", "Together these used 78 vCPU-minutes."]}}